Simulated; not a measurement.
{"material": "amorphous Co₆₇B₁₆Si₁₂Fe₅", "nominal_atomic_percent": {"B": 16.0, "Co": 67.0, "Fe": 5.0, "Si": 12.0}, "how_its_cells_were_made": "The learned potential PET-OMat-S 1.0 cooled 4 melts of about 100 atoms (starting temperature 2400 to 2800 K) at 66 to 77 K/ps, with its pressure corrected to DFT's, to 45% of their starting temperature, and then to 300 K in a few ps. VASP, in r²SCAN at one k-point, with collinear spin from a ferromagnetic start, then relaxed each glass's atoms and volume at 0 K. So fast a quench leaves more disorder than a real glass has, and the composition may really crystallise or unmix.", "cell": "Number 3 of 4. One cell's values scatter about the glass's.", "atoms_in_the_cell": {"B": 16, "Co": 66, "Fe": 5, "Si": 12}, "structure": {"method": "A learned potential's quench, relaxed in r²SCAN by VASP.", "cubic_cell_side_angstrom": 9.996, "positions_angstrom": {"B": [[9.79, 9.48, 1.47], [5.49, 4.3, 2.04], [5.79, 1.72, 9.29], [3.16, 3.44, 0.14], [7.38, 3.61, 4.29], [8.39, 8.71, 2.13], [9.14, 4.26, 3.95], [2.5, 0.88, 2.87], [9.47, 7.22, 5.17], [1.97, 6.06, 8.83], [7.54, 2.27, 7.07], [6.55, 9.9, 5.39], [9.77, 0.64, 4.77], [6.03, 1.31, 1.07], [0.44, 3.18, 6.76], [5.77, 8.56, 6.22]], "Co": [[9.22, 2.63, 8.22], [8.29, 0.6, 6.26], [9.87, 2.76, 0.9], [5.92, 9.8, 9.77], [0.77, 1.18, 6.86], [8.77, 2.98, 5.65], [3.98, 5.6, 0.67], [5.67, 7.36, 9.75], [2.78, 4.23, 4.49], [7.83, 6.74, 1.12], [8.67, 2.4, 3.22], [5.66, 8.31, 4.07], [2.16, 7.33, 0.25], [7.73, 8.22, 5.6], [1.88, 0.27, 4.64], [3.09, 1.11, 7.13], [3.42, 4.02, 2.28], [1.63, 7.3, 4.95], [2.24, 2.0, 1.2], [8.4, 4.78, 7.32], [3.85, 1.99, 3.65], [0.67, 4.81, 7.98], [5.9, 1.04, 7.32], [7.92, 9.96, 3.8], [6.29, 6.64, 7.01], [3.76, 1.13, 9.39], [7.78, 0.99, 8.93], [3.96, 7.82, 1.95], [6.28, 2.52, 2.65], [6.76, 3.31, 8.57], [0.03, 6.12, 3.62], [0.17, 0.71, 9.9], [3.86, 6.22, 3.89], [5.02, 3.04, 0.55], [7.1, 8.8, 7.88], [4.09, 7.47, 5.9], [2.07, 6.18, 2.39], [5.31, 4.12, 4.11], [6.5, 4.98, 0.43], [4.18, 0.47, 1.65], [9.46, 5.07, 1.69], [8.15, 5.6, 5.21], [9.0, 7.09, 7.27], [8.05, 0.67, 1.43], [7.61, 2.92, 0.78], [7.43, 4.79, 2.77], [0.13, 8.94, 5.93], [2.37, 3.39, 6.63], [0.05, 8.74, 3.56], [4.44, 5.0, 6.37], [0.46, 1.03, 2.65], [0.98, 2.44, 4.7], [0.56, 4.76, 5.44], [7.91, 7.29, 3.44], [1.55, 4.68, 0.46], [4.47, 2.89, 8.04], [3.75, 6.92, 8.29], [6.36, 8.8, 1.84], [6.5, 1.95, 5.09], [0.05, 7.47, 1.6], [1.23, 7.55, 7.74], [8.81, 4.58, 9.58], [4.56, 9.06, 7.81], [4.48, 0.07, 5.44], [3.09, 4.55, 8.54], [1.04, 3.8, 2.83]], "Fe": [[8.28, 8.72, 9.95], [1.88, 9.19, 1.74], [1.9, 9.65, 8.79], [1.61, 2.53, 8.83], [5.74, 6.43, 2.33]], "Si": [[2.35, 5.83, 6.54], [9.44, 9.47, 7.99], [6.48, 4.03, 6.29], [5.99, 6.2, 4.82], [5.29, 5.17, 8.55], [7.55, 6.45, 8.87], [4.35, 2.58, 5.76], [0.01, 6.57, 9.54], [2.47, 9.0, 6.46], [3.31, 8.62, 3.92], [5.62, 0.49, 3.4], [3.83, 8.85, 0.01]]}}, "density": {"method": "The volume that VASP's r²SCAN gave after the learned potential's quench.", "known_error": "Against 31 measured amorphous metals it was 3% high on average, and its root-mean-square error in a change was 9%.", "g_per_cm3": 7.78}}